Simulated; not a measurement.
{"material": "amorphous Ge₁₅In₁₅Te₇₀", "nominal_atomic_percent": {"Ge": 15.0, "In": 15.0, "Te": 70.0}, "how_its_cells_were_made": "A learned potential (a NEP) cooled 6 melts of about 100 atoms (starting temperature 1200 K) at 0.7 K/ps, under 0.3 GPa, and another, PET-MAD, annealed them. VASP, in r²SCAN+rVV10 without spin, then relaxed each glass's atoms and volume at 0 K. The melts were cooled under a load, which was chosen to bring six trial glasses near their measured densities. So fast a quench leaves more disorder than a real glass has, and the composition may really crystallise or unmix.", "cells": 6, "density": {"method": "The volume that VASP's r²SCAN+rVV10 gave after the learned potential's quench.", "known_error": "It was about 4% under the measured density in 32 chalcogenide glasses and films.", "g_per_cm3": 5.61}, "thermal_conductivity": {"method": "Calculated by the harmonic theory of Allen and Feldman, in r²SCAN+rVV10 without spin, by our plane-wave PAW DFT code. That relaxed each cell's atoms again at its volume, to 0.003 eV/Å, and found its force constants by perturbation theory, at 300 eV and Γ. They were interpolated to 4×4×4 wavevectors, with the long-ranged forces of the Born charges. Those forces are left out in cell 5, where the filled and empty levels at that k-point, which may be a defect's, lie within 0.5 eV, and the levels there are smeared by 0.05 eV. A mode's diffusivity sums its couplings to the others by the heat flux, and we gave that sum's delta function a Gaussian's standard deviation of 0.27 to 0.29 meV, which is four spacings of the lower half of the modes. The modes have Bose–Einstein statistics, and the structure is frozen at every temperature. Anharmonicity, the long free paths of sound waves, any electrons' heat and a film's interfaces are left out.", "known_error": "It usually reads low, and it failed its check on changes. For about 35 chalcogenide glasses and films at room temperature, it gave a median of about 0.75 of the measured value, and 0.6 to 1.15 for eight in ten. Most bulk selenides read about 0.7, as did Ge₂Sb₂Te₅, the best-measured film, while one laboratory's films and two Te-rich glasses mostly read high. It followed the changes among bulk Ge–Ga–Se glasses, but among like tellurides it did worse than assuming none. Other temperatures are unchecked, and many such glasses soften or crystallise below 600 K.", "numerical_tests": "In tests on about ten chalcogenide cells, another k-point moved the value at 300 K by up to 4%, and the recommended 500 eV by about 1% at most. Leaving out the Born charges' forces lowered it by 2 to 6%. VASP's force constants, with our own sum, gave 7% more in one cell. Twice the atoms moved GeSe₂'s by −1 ± 3%.", "cautions": ["Some of these results are doubtful; see the notes after them."], "at_300_k_w_per_m_k": 0.131, "its_standard_error_over_the_cells": 0.006, "by_cell_at_300_k_w_per_m_k": {"1": 0.127, "2": 0.126, "3": 0.156, "4": 0.137, "5": 0.117, "6": 0.125}, "thermal_diffusivity_at_300_k_mm2_per_s": 0.113, "by_temperature_w_per_m_k": {"100 K": 0.124, "150 K": 0.129, "200 K": 0.13, "250 K": 0.131, "300 K": 0.131, "400 K": 0.132, "500 K": 0.132, "600 K": 0.132}, "notes_on_the_results": {"cautions": ["In cell 3, some interpolated modes away from Γ are imaginary, and are left out.", "In cell 3, halving or doubling the Gaussian changes the value at 100 K by 10%."]}}, "minimum_thermal_conductivity": {"method": "Cahill and Pohl's formula, for comparison, with the speeds of sound from Voigt's averages of VASP's r²SCAN+rVV10 elastic constants. For those a learned potential proposed how the ions follow a strain.", "known_error": "It reads high. For about 35 chalcogenides, the value at 300 K was a median 1.3 times the measured one, and 1.1 to 2.1 for eight in ten. Such cells' Young's moduli average about 14% under the measured ones, so the speeds are probably a little low.", "longitudinal_and_transverse_speeds_km_per_s": [2.33, 1.26], "at_300_k_w_per_m_k": 0.25, "at_high_temperature_w_per_m_k": 0.25}, "thermodynamics": {"method": "Our harmonic sums over the same r²SCAN+rVV10 modes of our DFT code, at constant volume.", "known_error": "They weren't checked against measurements. They leave out anharmonicity, expansion, the glass transition and the configurational entropy.", "heat_capacity_j_per_g_k": {"100 K": 0.173, "150 K": 0.192, "200 K": 0.2, "250 K": 0.205, "300 K": 0.207, "400 K": 0.209, "500 K": 0.21, "600 K": 0.211}, "vibrational_entropy_at_300_k_j_per_k_and_mole_of_atoms": 48.4, "zero_point_energy_mev_per_atom": 18.9}, "vibrations": {"method": "Our sums over the same harmonic r²SCAN+rVV10 modes and Allen–Feldman diffusivities of our DFT code, with the cells pooled. A participation ratio is 1 where all atoms share a mode's energy equally.", "known_error": "They weren't checked against measurements. In four cells of various glasses, VASP's wavenumbers agreed within about 5 cm⁻¹ (root mean square). So small a cell describes the lowest band poorly, and overstates a localised mode's participation ratio.", "columns": ["per cent of the modes", "their mean diffusivity in mm²/s", "per cent of the conductivity at 300 K", "their mean participation ratio at Γ", "per cent of the infrared intensity at Γ, by the Born charges of cells 1, 2, 3, 4 and 6"], "by_wavenumber_per_cm": {"0 to 20": [2.9, 0.511, 13.7, 0.38, 0.9], "20 to 40": [12.6, 0.258, 29.4, 0.48, 5.0], "40 to 60": [16.8, 0.178, 27.0, 0.49, 8.8], "60 to 80": [14.5, 0.117, 15.3, 0.42, 9.1], "80 to 100": [8.1, 0.062, 4.5, 0.26, 8.8], "100 to 120": [7.8, 0.043, 3.0, 0.19, 14.0], "120 to 140": [8.9, 0.038, 3.0, 0.2, 13.7], "140 to 160": [7.8, 0.028, 1.9, 0.15, 13.9], "160 to 180": [8.9, 0.022, 1.7, 0.12, 11.6], "180 to 200": [3.5, 0.009, 0.3, 0.06, 4.9], "200 to 220": [4.3, 0.006, 0.2, 0.04, 5.2], "220 to 240": [3.0, 0.004, 0.1, 0.03, 3.6], "240 to 260": [0.6, 0.002, 0.0, 0.03, 0.5], "260 to 280": [0.2, 0.0, 0.0, 0.02, 0.0]}}, "dielectric_response": {"method": "Perturbation theory in r²SCAN+rVV10 by our DFT code, on one shifted k-point, with the ions' part from the harmonic modes at Γ. One soft mode can dominate that part in a cell, so these are medians over cells 1, 2, 3, 4 and 6.", "known_error": "These weren't checked against measurements, and defect levels in a quenched cell's gap can inflate them. In 99 chalcogenide cells the electronic constant was a median 6% above that of a method in VASP, and the static one 9%. In cells 1, 2, 3, 4 and 6, the program warned that the k-points may be too few for this response.", "electronic_dielectric_constant": 15.7, "static_dielectric_constant": 31.9, "mean_born_charges_e": {"Ge": 2.14, "In": 2.98, "Te": -1.11}}, "run_times": ["r²SCAN+rVV10 relaxation, perturbation theory with a field and Allen–Feldman sums in our DFT code, 5 runs (97 to 103 atoms): 1,180 to 3,199 s each on 16 vCPUs (AMD EPYC).", "r²SCAN+rVV10 relaxation, perturbation theory and Allen–Feldman sums in our DFT code (97 atoms): 3,132 s on 16 vCPUs (AMD EPYC)."]}